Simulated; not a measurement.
{"material": "amorphous Mo₇₂Al₂₈", "nominal_atomic_percent": {"Al": 28.0, "Mo": 72.0}, "how_its_cells_were_made": "The learned potential PET-MAD-S 1.6 cooled 6 melts of about 100 atoms (starting temperature 2300 to 2600 K) at 26 to 87 K/ps, with its pressure corrected to DFT's, to 45% of their starting temperature, and then to 300 K in a few ps. VASP, in r²SCAN at one k-point, without spin, then relaxed each glass's atoms and volume at 0 K. So fast a quench leaves more disorder than a real glass has, and the composition may really crystallise or unmix.", "cell": "Number 1 of 6. One cell's values scatter about the glass's.", "atoms_in_the_cell": {"Al": 28, "Mo": 72}, "structure": {"method": "A learned potential's quench, relaxed in r²SCAN by VASP.", "cubic_cell_side_angstrom": 11.655, "positions_angstrom": {"Al": [[4.84, 9.81, 2.38], [9.48, 5.64, 11.47], [8.35, 9.5, 4.94], [0.81, 0.06, 8.38], [10.0, 8.96, 7.25], [7.35, 6.78, 4.82], [6.5, 10.02, 0.14], [8.81, 1.49, 1.66], [8.32, 1.86, 9.0], [6.95, 8.08, 2.37], [10.98, 2.09, 4.99], [11.2, 5.19, 3.61], [9.86, 7.32, 9.42], [4.8, 0.96, 2.61], [10.89, 4.53, 6.27], [0.39, 5.15, 10.11], [1.74, 11.36, 10.86], [4.58, 6.38, 4.58], [0.88, 2.29, 10.28], [8.64, 0.58, 5.08], [5.35, 7.46, 11.45], [9.66, 11.54, 7.87], [1.35, 8.88, 8.14], [2.24, 5.8, 2.89], [0.49, 8.61, 5.69], [8.62, 3.97, 1.82], [6.93, 4.1, 8.2], [3.37, 4.67, 6.0]], "Mo": [[6.11, 4.26, 5.58], [9.66, 4.45, 8.97], [0.04, 6.63, 7.72], [1.99, 8.2, 1.59], [2.52, 5.81, 8.42], [1.99, 1.51, 3.13], [8.78, 4.53, 4.5], [0.18, 1.07, 1.05], [11.08, 2.94, 2.42], [1.15, 7.91, 10.55], [10.07, 7.04, 5.16], [0.8, 10.37, 3.64], [2.72, 6.18, 11.53], [7.5, 10.91, 2.61], [10.61, 8.01, 0.5], [2.82, 8.43, 4.05], [11.25, 11.21, 5.83], [4.41, 0.57, 7.04], [1.34, 3.63, 7.72], [6.09, 11.44, 4.74], [1.83, 1.59, 6.22], [10.21, 3.12, 11.16], [3.53, 11.13, 4.45], [1.55, 3.64, 4.41], [0.2, 10.06, 0.91], [4.37, 3.32, 7.8], [3.38, 10.32, 9.09], [6.24, 2.57, 1.14], [8.59, 5.85, 7.0], [8.75, 2.97, 6.49], [1.22, 6.07, 5.47], [8.13, 8.06, 11.53], [10.47, 0.53, 10.38], [0.11, 7.72, 3.22], [3.71, 7.8, 9.28], [3.16, 1.29, 9.23], [3.21, 1.97, 0.53], [10.46, 0.08, 3.1], [6.38, 5.07, 3.02], [2.14, 10.55, 6.34], [5.43, 2.46, 9.96], [2.9, 3.88, 10.16], [6.58, 1.73, 6.74], [5.97, 11.48, 9.24], [0.18, 5.85, 1.07], [5.68, 8.84, 4.77], [3.52, 9.33, 11.62], [4.25, 2.18, 4.98], [9.65, 9.09, 2.74], [7.51, 0.77, 11.2], [1.52, 3.75, 1.09], [4.63, 0.11, 11.5], [7.43, 8.12, 7.14], [6.08, 8.8, 9.3], [6.94, 5.72, 0.72], [10.89, 2.29, 7.92], [8.45, 9.77, 9.58], [3.03, 7.64, 6.47], [5.4, 6.36, 7.19], [4.77, 9.58, 6.95], [7.62, 3.74, 10.83], [2.59, 11.14, 1.79], [6.87, 2.44, 3.76], [9.15, 6.49, 2.47], [9.35, 10.77, 0.49], [4.6, 4.53, 0.59], [7.42, 6.37, 9.62], [5.1, 5.35, 9.76], [7.22, 10.73, 7.08], [4.43, 7.04, 2.14], [4.03, 3.68, 2.98], [11.07, 9.73, 9.75]]}}, "density": {"method": "The volume that VASP's r²SCAN gave after the learned potential's quench.", "known_error": "Against 31 measured amorphous metals it was 3% high on average, and its root-mean-square error in a change was 9%.", "g_per_cm3": 8.04}, "resistivity": {"method": "Calculated by the Kubo–Greenwood formula, in r²SCAN without spin, by our plane-wave PAW DFT code, at 500 eV on a shifted 3×3×3 mesh. The formula's delta function is broadened to a half-width of 0.1 eV at 1/e of its height. The conductivity is averaged over the axes. The structure is VASP's relaxed one, with no thermal motion, so the temperature enters only by the Fermi function. Spin–orbit coupling, localisation beyond the cell, and a real sample's impurities, voids and surfaces are left out.", "known_error": "It narrowly missed our bar on 93 measured amorphous metals with under 40% of Mn, Fe and Co. It was about 10% low on average, and the root-mean-square error of the logarithm was 26% (32% among films), against 53% for one constant. By a split made afterwards, the 71 that are based on transition metals give 21% against 28%, with 83% of clearly different pairs in the right order, where our bar is 85%. All ten that measure over 300 µΩ cm came out at 0.4 to 0.7 of that. Only one of the 93 held nitrogen, and none was a boride or phosphide of an early transition metal.", "at_300_k_microohm_cm": 135.0, "at_other_broadenings_microohm_cm": {"0.05 eV": 133.0, "0.2 eV": 138.0, "0.4 eV": 133.0}, "notes_on_the_results": {"cautions": ["Among the checked alloys that were calculated at 100 to 200 µΩ cm, one constant did as well as this method (22%), so a small difference from another such alloy may not be real."]}}, "density_of_states": {"method": "Our sums over the same levels, in r²SCAN without spin, by our plane-wave PAW DFT code, each broadened by exp(−x²/s²) with s = 0.15 eV, and counting both spins.", "known_error": "It wasn't checked against measurements. A measured Sommerfeld coefficient is larger than the bare one, by the electrons' coupling to vibrations and spins.", "at_the_fermi_level_per_ev_and_atom": 0.67}, "run_times": ["r²SCAN ground state and Kubo–Greenwood sums in our DFT code (100 atoms): 216 s on 16 vCPUs (AMD EPYC)."]}